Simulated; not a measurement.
{"formula": "Ca4NiO6", "space_group": "R-3c", "property": "point defect", "of": {"defect": "Ca on Ni's site"}, "method": {"name": "HSE06 supercell at one k-point, with the atoms held where r²SCAN left them after a search in PBEsol, and corrected for its size", "program": "VASP 6.6.1, with our DFT code for the band gap and the permittivities, and pydefect 0.10.1 for the correction", "known_error": "This sort of defect wasn't checked systematically, but donors' levels deeper than 0.1 eV were 0.3 eV from measured ones on average, and anion vacancies' 0.5 eV; it binds localised holes less deeply than our study in r²SCAN, by up to 2 eV in the widest gaps."}, "notes": ["Charges from 0 to −2 were calculated, in a supercell of 88 atoms whose images lie 11.1 Å apart. There, at one mean-value k-point, away from Γ, VASP relaxed ten defect structures with PBEsol, and then, with r²SCAN, the best at each charge that the defect held. A relaxation stops, often at its first step in the second functional, once it is predicted to gain under 4 meV more in the first or 8 meV in the second, and that gain is counted. One that runs out of steps may have up to 50 meV left. The size correction (after Kumagai and Oba) uses a static permittivity of 15.2 to 16.2 by axis.", "In such a compound of Ni, HSE06's gap may be too wide as well as too narrow, and the levels' depths err with it.", "The remaining notes are on the crystal's structure and ground state.", "The gap in r²SCAN is typically 20 to 30% too narrow, by our tests."], "caution": "Some of these results are doubtful; see the notes after them.", "structure": {"cell": {"a": 9.093, "c": 11.075}, "sites": [["Ca", "6a", 0, 0, 0.25], ["Ca", "18e", 0.3714, 0, 0.25], ["Ni", "6b", 0, 0, 0], ["O", "36f", 0.0296, 0.1846, 0.4006]], "relaxed_in": "r²SCAN", "starting_structure": "a guess, made by putting other elements into another crystal's structure, and relaxing or resizing it with learned potentials"}, "values": {"host_band_gap_eV": 3.04, "stable_charges": [0, -1, -2], "further_charges_may_be_stable": true, "transition_levels": [{"charges": "0/-1", "above_valence_band_eV": 0.7, "below_conduction_band_eV": 2.34}, {"charges": "-1/-2", "above_valence_band_eV": 1.2, "below_conduction_band_eV": 1.84}]}, "ground_state": {"method": "r²SCAN", "program": "our DFT code", "energy_above_hull_meV_per_atom": 0, "magnetic_order": "none"}, "notes_on_the_results": {"notes": ["VASP then ran HSE06 on four of the defect's structures and on the perfect cell, with the atoms held. Those are the states that were stable in r²SCAN or might become so, and the hybrid hasn't tested any other charge. The valence-band top is the perfect cell's highest level, moved by r²SCAN's step from its k-point to the true top, and the gap of 3.0 eV is HSE06's by our DFT code.", "As the Fermi level rises through the gap, the defect's charge goes from 0 to −1, then −2. (0/−1) lies 0.70 eV above the valence-band top and 2.34 eV below the conduction-band bottom. (−1/−2) lies 1.20 eV above the valence-band top and 1.84 eV below the conduction-band bottom. No positive state was found to be stable in the gap.", "Counting from the valence-band top, the study from r²SCAN's energies, in the same gap, has (0/−1) unsettled at 0.44 eV; (−1/−2) at 1.25 eV. That study's energy at a charge of −1 isn't plain r²SCAN's, whose self-interaction tends to spread a carrier. The trapped hole's energy is taken from its orbital, as calculated in the same structure without that carrier.", "At a charge of −2, it has 6 O at 2.22 Å, where Ni had 6 O at 1.91 Å. At a charge of −1, with one unpaired electron and 70% of the atoms' spin on two O, it has 6 O at 2.19 to 2.28 Å, where Ni had 6 O at 1.91 Å. At a charge of 0, it has 6 O at 2.16 to 2.23 Å, where Ni had 6 O at 1.91 Å, and 2 O atoms have moved 0.8 to 1.0 Å off their sites, and two O have formed a bond of 1.54 Å.", "With self-interaction taken out, the study in r²SCAN traps a hole 1.25 eV from the valence-band top, at a charge of −1. Methods can differ by half an eV or more on such a carrier, even on one structure.", "No run was made at a positive charge, since the search stops where PBEsol shows no level of the defect's own for more holes, so such a state isn't ruled out.", "This Ca has no valence electron left to give once the defect's charge is −2, so at 0 the further holes are on the host's atoms. Only the nearest neighbours are listed, so longer bonds may be left out. The host's Ni may turn high-spin beside a defect, which wasn't sought, so lower states may have been missed."]}, "run_times": {"this_property": ["Our DFT code, r²SCAN single point (22 atoms, 32 k-points): 10 s on 4 vCPUs (Intel Xeon).", "Our DFT code, HSE06 single point (22 atoms, 32 k-points): 48 s on 16 vCPUs (Intel Xeon).", "Our DFT code, r²SCAN single point with band energies (22 atoms, 108 k-points, bands at 4 k-points): 24 s on 4 vCPUs (Intel Xeon).", "Our DFT code, r²SCAN DFPT Γ-point phonons, permittivity and Born charges with their ground state (22 atoms, 54 k-points, further k-points of its own for the field's response): 97 s on 16 vCPUs (Intel Xeon).", "pydefect, finite-size charge corrections, 19 runs: 2 to 4 s each on 4 vCPUs (AMD EPYC), summing to 52 s.", "Its runs, timed or not, include those on the perfect crystal, and the semilocal search for the defect's structures."]}}